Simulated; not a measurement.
{"formula": "Fe5Co", "space_group": "P4/mmm", "property": "orbital make-up of the electronic states", "method": {"name": "r²SCAN, with Löwdin's projections of the states", "program": "our DFT code", "known_error": "In our tests on 61 crystals, our DFT code and VASP agreed within 0.05 eV on a centre and 1 point on a share nine times in ten, but another choice of orbitals often changes a share by 10 to 60% of itself, and typically moves a centre by 0.1 eV, or by 0.3 for an early metal's d and 0.7 for a metal's p."}, "notes": ["Our DFT code projects the states on free atoms' orbitals, made orthogonal by Löwdin's method, and our own script averages over energy, so counts and shares are approximate.", "A shell's centre is the mean energy of the middle 80% of its filled states, over all its element's atoms, and its marks are the means around their 10% and 90% points. Its count includes its share of the bonds, so a formally empty shell has one too.", "Energies are from the Fermi level, and states are counted down to −12 eV. A shell may have gaps between its marks, so its centre is a mean and needn't be a level. Weight in a distant band can pull a mark far out, and the centre too.", "Densities of states are of both spins, and are converged to about 5%, except beside narrow peaks and in dips. Those at the Fermi level are averaged over about 0.1 eV, so beside a steep edge they take in its tail.", "The rest of the states lies in shells that aren't named, such as most elements' outer s, or in no orbital, as between the atoms. Most metals' empty p shells aren't projected on, so their neighbours' counts and shares take in part of that weight.", "The remaining notes are on the crystal's structure and ground state.", "r²SCAN puts the magnetic metals Cr, Fe and Co too low in energy beside many of their compounds, so one that has been made can seem unstable, most of all where that element is among its competing phases.", "r²SCAN can give a metal moments that are too large, or that the real one lacks, and can choose the wrong order."], "structure": {"cell": {"a": 2.839, "c": 8.613}, "sites": [["Fe", "1a", 0, 0, 0], ["Fe", "2g", 0, 0, 0.3374], ["Fe", "2h", 0.5, 0.5, 0.1666], ["Co", "1d", 0.5, 0.5, 0.5]], "relaxed_in": "r²SCAN", "starting_structure": "a calculated one from the Alexandria database"}, "values": {"filled_shells": {"Fe 3d": {"electrons_per_atom": 6.8, "centre_eV": -2.48, "lower_mark_eV": -4.6, "upper_mark_eV": -0.8}, "Co 3d": {"electrons_per_atom": 7.8, "centre_eV": -2.58, "lower_mark_eV": -4.7, "upper_mark_eV": -1.1}}, "states_at_the_fermi_level_per_eV_per_atom": 0.53, "mean_states_per_eV_per_atom_in_ranges_from_the_fermi_level": {"−1.5 to 0 eV": 1.3, "−0.3 to 0 eV": 0.6, "0 to 0.3 eV": 0.41, "0 to 1.5 eV": 0.54}, "shares_at_the_fermi_level_percent": {"Fe 3d": 81, "Co 3d": 5, "the rest": 13}, "states_at_the_fermi_level_per_eV_per_atom_of_its_element": {"Fe 3d": 0.52, "Co 3d": 0.17}}, "ground_state": {"method": "r²SCAN", "program": "our DFT code", "energy_above_hull_meV_per_atom": 1, "magnetic_order": "ferromagnetic"}, "notes_on_the_results": {"notes": ["Within 1.5 eV of the Fermi level the density of states, per eV and atom and averaged over about 0.1 eV, is highest (2.07) at the lower end of that range. Within 1.5 eV of the Fermi level it is lowest (0.29) at +0.35 eV."]}, "run_times": {"this_property": ["Our DFT code, r²SCAN single point with density of states (6 atoms, 576 k-points, 4,232-point k-mesh for the density of states, spin-polarised): 25 s on 16 vCPUs (AMD EPYC)."]}}